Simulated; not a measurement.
{"property": "binding of a point defect to a dislocation", "host": "SiC", "host_structure": "zinc-blende", "dislocation": "perfect screw dislocation", "burgers_vector": "1/2⟨110⟩, 3.08 Å long", "line": "⟨110⟩", "form": "glide set, reconstructed with a double period, which in r²SCAN lies 0.05 eV/Å above the lowest form found", "defect": "Fe in place of Si", "series": ["Substitutes for Si, and its vacancy, at the perfect screw dislocation (glide set) in 3C-SiC, by defect", "Fe in place of Si at the dislocations of 3C-SiC, by dislocation"], "definition": "The defect's energy in the perfect crystal less that at its best place found at the core, each over the same cell without it, so that a positive value means attraction. The defect is defined by the atoms added and removed, and may take any shape. The main value has the Fermi level at the middle of each method's own gap, and on each side the charge that HSE06 makes stable there, among those found. The cores' own bands keep their filling.", "cell": "A periodic cell of 576 atoms, 12.3 Å long along the line, has two straight dislocations of opposite sign. Each lies 15 Å from the nearest other, and the cell was strained to cancel its mean stress, except along the line. They were begun undissociated, and the cell is too small for widely split partials. One dislocation takes the defect.", "method": "Plane-wave PAW DFT in our DFT code, at 0 K, with no vibrations or spin–orbit coupling. Every run has a cutoff of 330 eV (the middle of its fade, and below the program's default for many elements) and Gaussian smearing of 0.01 eV. r²SCAN relaxed the structures, at its own lattice. The values in HSE06 and a dielectric-dependent r²SCAN hybrid (15.3% exact exchange, which is 1/ε∞ in r²SCAN) are single points on those. Each supercell's energy follows our DFT code's search for lower electronic states, magnetic ones included. The reference is a perfect supercell of 576 atoms with the same length along the line. Forces are under 0.02 eV/Å, at the k-point (¼, ¼, ¼). Charged cells have Kumagai and Oba's correction, with r²SCAN's static permittivity (a mean of 9.8), and the two cells are aligned by the potential at the atoms farthest from the cores. A charge counts only where our own test finds its carriers bound to the defect, and not spread through the cell or along a core. A carrier that only a hybrid's own relaxation would trap is missed.", "search": "At the core the learned potential PET-OMat made 62 relaxations, from unlike sites and from random leaps. At each charge of the main search another learned potential relaxed 41 starts. DFT relaxed 29 structures: the lowest of those and some sites picked for their strain or bonding, and at other charges its own lowest and some with a bond opened. The perfect crystal was searched likewise, with 5 in DFT.", "known_errors": "This kind of calculation missed its small check against measurements. In Si, r²SCAN binds neutral O 44% and neutral B 90% more strongly than measured, and neutral Au 53% more weakly, though measurements average over sites. A weaker check of sites, mostly against images of nitride alloys, passed with 9 of 10: in eight cases in GaN, AlN and diamond (four from one experiment) r²SCAN puts the solute on the observed side of the core, as its size alone would, and in GaN it picks the dislocation that gathers more Al, but not the one that gathers more Mg. Binding energies in other hosts, and the charge levels, are unchecked. In 15 repeats, a cell with 1.8 times the atoms changed r²SCAN's binding by 0.025 eV (3%) on average, and by up to 0.08 eV (20%) for a charged dopant in GaAs. In 5, a longer line changed it by 0.016 eV (1%) on average. In 29 random cases, two searches from different seeds, one twice as wide and neither with exchanges of atoms, gave main values within 0.05 eV in 25. For a vacancy and an interstitial in SiC they differed by 0.6 and 0.7 eV (19 and 66%). In 6 cases the energy at some charge differed by over 0.1 eV, so the other charges and the levels are less sure. On 67 bindings in 14 semiconductors, r²SCAN in VASP differed by 0.024 eV (2%) on average, and at most by 0.18 eV (43%), for Cu in InP. That leaves out five in which VASP ended in another spin state, and those in which it gave no value. In 58 tests of r²SCAN, PBEsol and RPBE on small cells, these settings gave forces within 0.5% of those at 600 eV with the default cores.", "charge": {"at_the_core": 0, "in_the_perfect_crystal": -1}, "binding_energy_eV": {"r²SCAN": 1.67, "HSE06": 1.54, "dielectric-dependent r²SCAN hybrid": 1.49}, "by_charge": {"+2": {"r²SCAN at the core": "3 C at 1.70–1.91 Å, 2.0 μB, but not stable while the clean core is neutral, so the core itself may hold these carriers", "r²SCAN in the perfect crystal": "4 C at 1.88–1.89 Å, 2.0 μB"}, "+1": {"r²SCAN at the core": "4 C at 1.96–2.09 Å, 3.0 μB", "r²SCAN in the perfect crystal": "4 C at 1.88–1.89 Å, 1.0 μB", "binding_eV": {"r²SCAN": 1.51, "HSE06": 1.86}}, "0": {"r²SCAN in the perfect crystal": "4 C at 1.97 Å, 4.0 μB", "binding_eV": {"HSE06": 1.69}}, "−1": {"r²SCAN at the core": "4 C at 1.98–2.10 Å, 3.0 μB", "r²SCAN in the perfect crystal": "4 C at 2.00 Å, 5.0 μB", "binding_eV": {"r²SCAN": 1.24, "HSE06": 1.13}}, "−2": {"r²SCAN at the core": "3 C + 1 Si at 1.77–2.41 Å, 4.0 μB, but not stable while the clean core is neutral, so the core itself may hold these carriers", "r²SCAN in the perfect crystal": "leaves electrons in a band"}}, "charge_levels": {"about": "Transitions between the charges that count, in eV above the perfect crystal's valence edge, so with no shallow, hydrogen-like ones. HSE06 has only the charges that r²SCAN makes stable, or nearly so, in or near its gap, at the core or in the crystal. The core's are given only within the window in which the clean core stays neutral, as judged by the clean array's bands and by opening a bond to trap two carriers.", "HSE06": {"crystal's_gap": 2.23, "in_the_perfect_crystal": {"+2/+1": 0.12, "+1/0": 0.57, "0/−1": 0.97}, "window": [0.49, 2.23], "at_the_core": {"+1/0": 0.73, "0/−1": 1.53}, "binding_eV_with_the_Fermi_level_at_the_window's_ends": [1.86, 1.13]}}, "by_place": {"about": "r²SCAN's binding at each unlike place that it relaxed, with the charge 0 there and in the perfect crystal.", "columns": ["x from the core's middle (Å)", "y", "the clean site's volume (% over the crystal's)", "nearest atoms", "binding (eV)"], "rows": [[2.0, 0.4, 9.0, "4 C at 1.97–2.09 Å", 1.6], [0.4, -2.0, 9.2, "4 C at 1.98–2.10 Å", 1.55], [1.0, 2.9, 2.7, "4 C at 1.90–2.10 Å"], [-0.8, 0.5, 18.1, "3 C at 1.92–1.99 Å"], [-3.4, 0.5, -2.3, "4 C at 1.93–2.02 Å"], [7.5, -7.1, 0.3, "4 C at 1.97–1.98 Å", 0.08, "between the dislocations"]]}, "structures_in_r²SCAN": {"about": "Of the main states. Atoms are given in Å from the guest, with z along the line, and at the core y normal to {111}. The crystal's nearest neighbours are 1.89 Å apart. A Löwdin charge depends on its basis, and suits only a comparison of the two places.", "clean_core": {"period_ang": 6.16, "in_6.16_ang_of_line": {"rings_of_3_4_5_or_7_atoms": {"5": 4, "7": 8}, "atoms_without_their_four_usual_neighbours": {"C bonded to 1 C and 3 Si": 2, "Si bonded to 3 C and 1 Si": 2}}, "shortest_and_longest_bonds_ang": {"Si–C": [1.82, 2.04], "C–C": [1.68, 1.68], "Si–Si": [2.52, 2.52]}, "least_and_greatest_bond_angle_deg": [89, 128]}, "at_the_core": {"ang_from_the_core's_middle": 2.1, "clean_site's_Voronoi_volume_percent_over_the_crystal's": 9.0, "clean_site's_neighbours": {"C": 4}, "electron's_potential_energy_at_the_clean_site_over_the_far_atoms'_eV": -0.34, "nearest_atoms": "4 C at 1.97–2.09 Å", "ang_off_its_site": 0.08, "host_atoms_that_moved_over_0.3_bonds": 0, "Lowdin_charge_e": 1.31, "moment_added_to_the_cell_muB": 4.0, "guest's_Hirshfeld_moment_muB": 3.23, "atoms": ["Fe 0.00 0.00 0.00", "C 0.98 -0.58 1.61", "C 1.06 -0.73 -1.54", "C -0.08 1.95 0.63", "C -1.63 -0.73 -1.09", "Si -2.81 0.18 0.01", "Si -0.99 2.54 -0.84", "Si 0.10 -0.01 -2.93", "Si 1.01 -2.46 1.28", "Si 2.75 0.01 -1.40", "Si -1.65 -2.54 -0.63", "Si 1.72 2.53 0.47", "C -0.03 1.88 -2.52", "Si 2.74 0.05 1.67", "C -1.59 -0.74 -2.69", "Si 0.13 0.05 3.24", "C -0.78 -3.03 1.06", "Si 1.05 -2.57 -1.79"]}, "in_the_perfect_crystal": {"nearest_atoms": "4 C at 2.00 Å", "ang_off_its_site": 0.0, "host_atoms_that_moved_over_0.3_bonds": 0, "Lowdin_charge_e": 1.36, "moment_added_to_the_cell_muB": 5.0, "guest's_Hirshfeld_moment_muB": 3.64, "charge_correction_eV": 0.09, "atoms": ["Fe 0.00 0.00 0.00", "C 0.94 -0.67 -1.63", "C 0.94 -0.67 1.63", "C -1.89 -0.67 0.00", "C 0.00 2.00 0.00", "Si 0.01 -0.01 3.08", "Si 0.01 -0.01 -3.08", "Si -1.79 -2.51 0.00", "Si -2.67 -0.01 -1.53", "Si -2.67 -0.01 1.53", "Si -0.88 2.52 1.53", "Si -0.88 2.52 -1.53", "Si 1.77 2.52 0.00", "Si 0.90 -2.51 1.55", "Si 0.90 -2.51 -1.55", "Si 2.67 -0.01 -1.55", "Si 2.67 -0.01 1.55"]}}, "run_times": ["r²SCAN relaxation of the host alone in the dipole's cell, with a search for lower electronic states, in our DFT code (576 atoms): 334 s on 16 vCPUs (AMD EPYC).", "a search of a defect's sites and shapes, with the learned potential PET-OMat, 2 runs (576 atoms): 168 to 178 s each on 16 vCPUs (Intel Xeon).", "r²SCAN relaxation of the defect in the dipole's cell, with a search for lower electronic states, in our DFT code, 29 runs (576 atoms): 30 to 56 s each on one H100.", "relaxations with a learned potential, and not DFT, 10 runs (576 atoms): 5 to 11 s each on one shared H100.", "r²SCAN relaxation of the host after the guest has left, in the dipole's cell, with a search for lower electronic states, in our DFT code, 2 runs (576 atoms): 20 to 21 s each on one H100.", "HSE06 single point of the defect in the dipole's cell, with a search for lower electronic states, in our DFT code, 4 runs (576 atoms): 53 to 114 s each on one H100.", "HSE06 single point of the host alone in the dipole's cell, with a search for lower electronic states, in our DFT code (576 atoms): 31 s on one H100.", "r²SCAN relaxation of carriers that the clean core traps, in the dipole's cell, with a search for lower electronic states, in our DFT code, 4 runs (576 atoms): 308 to 1,838 s each on 16 vCPUs (AMD EPYC).", "HSE06 single point of carriers that the clean core traps, in the dipole's cell, with a search for lower electronic states, in our DFT code (576 atoms): 28 s on one H200.", "HSE06 single point of carriers that the clean core traps, in the dipole's cell, with a search for lower electronic states, in our DFT code (576 atoms): 31 s on one H100.", "dielectric-dependent r²SCAN hybrid single point of the defect in the dipole's cell, with a search for lower electronic states, in our DFT code (576 atoms): 95 s on one H100.", "dielectric-dependent r²SCAN hybrid single point of the host alone in the dipole's cell, with a search for lower electronic states, in our DFT code (576 atoms): 40 s on one H200.", "r²SCAN relaxation of the host alone in the perfect supercell, with a search for lower electronic states, in our DFT code (576 atoms): 245 s on 16 vCPUs (AMD EPYC).", "r²SCAN relaxation of the defect in the perfect supercell, with a search for lower electronic states, in our DFT code, 5 runs (576 atoms): 29 to 78 s each on one H100.", "HSE06 single point of the defect in the perfect supercell, with a search for lower electronic states, in our DFT code, 4 runs (576 atoms): 55 to 153 s each on one H100.", "HSE06 single point of the host alone in the perfect supercell, with a search for lower electronic states, in our DFT code (576 atoms): 29 s on one H200.", "dielectric-dependent r²SCAN hybrid single point of the defect in the perfect supercell, with a search for lower electronic states, in our DFT code (576 atoms): 94 s on one H100.", "dielectric-dependent r²SCAN hybrid single point of the host alone in the perfect supercell, with a search for lower electronic states, in our DFT code (576 atoms): 36 s on one H200."]}